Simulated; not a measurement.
{"formula": "Sr2MgGe2O7", "space_group": "P-42_1m", "property": "refractive index and optical absorption", "method": {"name": "r²SCAN by independent particles, moved to HSE06's gap, without excitons, local fields, phonons or spin–orbit coupling", "program": "dft", "known_error": "In our tests on 54 crystals with direct gaps over 1.2 eV, it missed the refractive index measured below the gap by 3% on average, while Abbe numbers were about a quarter too high, and absorption near the edge was often only half the measured."}, "notes": ["The remaining notes are on the crystal's structure and ground state.", "The gap in r²SCAN is typically 20 to 30% too narrow, by our tests."], "values": {"refractive_index_at_long_wavelengths": 1.69, "electronic_permittivity": 2.85, "refractive_index_at_589_nm": 1.71, "refractive_index_at_589_nm_by_polarisation": {"across c": 1.69, "along c": 1.74}, "birefringence_at_long_wavelengths": 0.042, "birefringence_at_589_nm": 0.044, "abbe_number": 50, "onset_of_direct_absorption_at_1_per_μm_eV": 5.59, "onset_above_band_gap_eV": 0.1, "onset_of_direct_absorption_at_10_per_μm_eV": 6.19, "direct_absorption_at_589_nm_per_μm": 0, "efficiency_of_an_ideal_solar_cell_0.5_μm_thick_by_direct_absorption_percent": 0.0}, "structure": {"cell": {"a": 8.175, "c": 5.318}, "sites": [["Sr", "4e", 0.1652, 0.6652, 0.4917], ["Mg", "2a", 0, 0, 0], ["Ge", "4e", 0.3572, 0.8572, 0.0505], ["O", "2c", 0, 0.5, 0.8168], ["O", "4e", 0.3616, 0.8616, 0.7261], ["O", "8f", 0.0816, 0.1783, 0.7949]], "relaxed_in": "r²SCAN", "starting_structure": "a calculated one from the Materials Project"}, "ground_state": {"method": "r²SCAN", "program": "dft", "energy_above_hull_meV_per_atom": 0, "magnetic_order": "none"}, "notes_on_the_results": {"notes": ["Every transition is moved up by 1.09 eV, which makes the least direct gap 5.58 eV, as in HSE06. The band gap in HSE06 is 5.49 eV, and without phonons nothing is absorbed between the two.", "The transition across r²SCAN's least direct gap, at Γ, is allowed: its Kane energy 2|p|²/m is 4.0 eV, as a mean over polarisations (6.0 across c and 0.00 along c). That is summed over the 2 transitions within about 0.03 eV of the lowest.", "Some polarisation reaches 1 per μm at 5.58 eV, and at 5.79 eV all of them do, a spread of 0.21 eV. By axis, it is first reached at 5.58 eV across c and 5.79 eV along c.", "Up to 13 eV, the mean ε₂, smoothed, has peaks of 2.8 at 9.1 eV, 3.2 at 11.0 eV and 3.1 at 12.4 eV.", "The onsets share the error of HSE06's gap. In our tests on crystals other than halides to which it gave 4 to 6 eV, HSE06 missed 14 measured band gaps by 0.4 eV on average, nearly always too narrow, and 28 edges of absorption by as much, either way."]}, "run_times": {"this_property": ["HSE06 single point with band energies (24 atoms, 16 k-points, bands at 2 k-points): 43 s on 16 vCPUs (AMD EPYC).", "r²SCAN single point with independent-particle optics, 2 runs (24 atoms, 48 k-points): 39 s (1 k-point for the optics, 63 empty bands) and 10 min (95 empty bands) on 4 vCPUs (AMD EPYC).", "Together these used 56 vCPU-minutes."]}}